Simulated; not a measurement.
{"formula": "Sc6TeO12", "space_group": "R-3", "property": "pair of antisites", "of": {"defect": "Sc and Te on each other's sites", "charge": 0}, "method": {"name": "r²SCAN supercell, relaxed in a fixed cell", "program": "dft", "known_error": "It wasn't checked against measurement; in our tests larger cells changed it by up to 0.52 eV, and may change it by more where the two atoms aren't neighbours or leave their sites."}, "notes": ["Two nearby atoms of unlike elements, from among Sc and Te, were exchanged in a supercell of 114 atoms that repeats every 11.1 Å, and all atoms were relaxed in the fixed cell.", "Only the neutral defect was calculated, though in a crystal with a gap a charged one may cost less.", "The values leave out spin–orbit coupling.", "The remaining notes are on the crystal's structure and ground state.", "The gap in r²SCAN is typically 20 to 30% too narrow, by our tests."], "values": {"energy_to_exchange_two_nearby_atoms_eV": 2.66}, "structure": {"cell": {"a": 9.253, "c": 8.734}, "sites": [["Sc", "18f", 0.0342, 0.2491, 0.64], ["Te", "3a", 0, 0, 0], ["O", "18f", 0.0252, 0.2182, 0.3959], ["O", "18f", 0.0286, 0.1881, 0.8821]], "relaxed_in": "r²SCAN", "starting_structure": "a calculated one from the Materials Cloud three-dimensional crystals database, as copied in the data set Massive Atomic Diversity"}, "ground_state": {"method": "r²SCAN", "program": "dft", "energy_above_hull_meV_per_atom": 0, "magnetic_order": "none"}, "notes_on_the_results": {"notes": ["The cheapest pair is Sc–Te (3.82 Å), whose exchange takes 2.66 eV.", "The mean distance to the atoms that were nearest to each site goes from 2.13 to 1.95 Å with Te on Sc's site (6 O) and from 1.92 to 2.10 Å with Sc on Te's site (6 O, which end at 2.02 to 2.26 Å). The distances that shorten by 0.4 Å or more, to under 3.6 Å, are 1 O–Sc from 2.66 to 2.23 Å, 1 O–O from 3.33 to 2.91 Å and 1 O–O from 3.89 to 3.33 Å.", "The crystal's gap in r²SCAN is 4.31 eV, and the swap leaves 2.0 empty states in it, about 3.2 eV above the valence band. Its filled levels lie up to about 0.1 eV above the valence band.", "A learned potential (PET-OMat) gave DFT its first guesses, and found no other low minimum by pushing the atoms around this pair, leaving aside any in which it goes back. Also relaxed: Sc–Te (3.46 Å), 0.27 eV higher."]}, "run_times": {"this_property": ["The learned potential PET-OMat, relaxations of a supercell with an antisite pair (114 atoms, 2 defect positions): 96 s on 16 vCPUs (AMD EPYC).", "r²SCAN relaxation in a fixed cell, 3 runs (114 atoms, 4 k-points, 5 steps): 24 to 39 s each on 16 vCPUs (AMD EPYC), summing to 90 s.", "r²SCAN single point, 5 runs (114 atoms): from 23 s (4 k-points, spin-polarised) to 52 s (12 k-points) on 16 vCPUs (AMD EPYC), summing to 3.3 min.", "r²SCAN single point, 2 runs (19 atoms): 9 s (24 k-points) and 18 s (72 k-points) on 4 vCPUs (AMD EPYC).", "Together these used 1.7 vCPU-hours.", "Its runs, timed or not, include those on the perfect crystal."]}}